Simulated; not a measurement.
{"formula": "WNiIr2", "space_group": "I4/mmm", "property": "plasma frequency and Fermi velocity", "method": {"name": "r²SCAN", "program": "The DFT code and BoltzTraP2 26.3.1", "known_error": "In our tests on 28 metals, its plasma frequencies missed the measured ones by 13% in the median and were mostly too high, most of all in the magnets Fe and FeSn, at 1.7 and 2.6 times the measured."}, "notes": ["BoltzTraP2 interpolated the bands from 301 irreducible k-points. The sums over the Fermi surface are at 300 K, without spin–orbit coupling. The plasma frequency is Drude's, unscreened. All electrons are taken to have one mean free path λ, which isn't calculated. Correlations that make electrons heavier are left out.", "These are the figures of the magnetic order that is given, and can change much with that order."], "caution": "The crystal's structure or ground state is in some doubt; see the notes after the results.", "values": {"plasma_frequency_eV": 5.27, "rms_fermi_velocity_1e5_m_per_s": 4.18, "resistivity_times_mean_free_path_1e-16_ohm_m2": 8.42, "lowest_plasma_frequency_eV": 5.12, "highest_plasma_frequency_eV": 5.55, "resistivity_times_mean_free_path_along_best_axis_1e-16_ohm_m2": 7.26, "resistivity_times_mean_free_path_along_worst_axis_1e-16_ohm_m2": 9.15, "spin_polarisation_of_current_percent": 3}, "structure": {"cell": {"a": 3.855, "c": 7.38}, "sites": [["W", "2a", 0, 0, 0], ["Ni", "2b", 0, 0, 0.5], ["Ir", "4d", 0, 0.5, 0.25]], "relaxed_in": "r²SCAN", "starting_structure": "a calculated one from the Alexandria database"}, "ground_state": {"method": "r²SCAN", "program": "dft", "energy_above_hull_meV_per_atom": 48, "magnetic_order": "ferromagnetic", "kind_of_order_is_decided_in_this_method": false}, "notes_on_the_results": {"notes": ["The plasma frequency is 5.12 eV in the ab plane and 5.55 along c, with a root mean square of 5.27.", "The resistivity times λ is 9.15 × 10⁻¹⁶ Ω m² in the ab plane and 7.26 along c, with a harmonic mean of 8.42.", "The mean plasma frequency is 3.78 eV for the majority spin and 3.67 eV for the minority spin, which add in squares. In these sums the two spins have 0.37 and 0.46 states per eV and atom, with root-mean-square velocities of 4.48 and 3.91 × 10⁵ m/s. With one relaxation time, the current's spin polarisation is 3%, in favour of the majority spin.", "The remaining notes are on the crystal's structure and ground state.", "The crystal lies 48 meV per atom above another structure of this formula, one from our own calculations in space group Pmmn.", "The magnetic order is undecided, since the lowest states are too close to rank with confidence. DFT often gives a metal weak moments that the real one lacks, so this one's may not be real.", "The moments vanish in a run with spin–orbit coupling, so the magnetic order that is given may exist only without it."]}, "run_times": {"this_property": ["r²SCAN single point with band energies, 3 runs (4 atoms, 3,888 k-points, spin-polarised): from 7 s (bands at 163 k-points) to 16 s (bands at 320 k-points) on 16 vCPUs, summing to 38 s.", "BoltzTraP2, band interpolation and Boltzmann transport, 2 runs (4 atoms, 11 bands): 17 s (163 irreducible k-points) and 18 s (301 irreducible k-points) on 4 vCPUs (AMD EPYC).", "Together these used 12 vCPU-minutes."]}}